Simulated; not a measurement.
{"formula": "Pb2Cu(OH)4Cl2", "space_group": "P4mm", "property": "altermagnetism and spin splitting", "method": {"name": "r²SCAN+U+rVV10 (U = 3 eV on Cu)", "program": "dft", "known_error": "Its classing of a given order agreed with a second analysis for all 137 antiferromagnets in our tests, so it is as sure as the calculated order and structure."}, "notes": ["The values leave out spin–orbit coupling.", "The remaining notes are on the crystal's structure and ground state.", "In our tests on ten oxides and oxychlorides of divalent Cu, the gap in r²SCAN with a U missed measured ones by 0.4 eV on average, and was from 1.0 too narrow to 0.4 too wide.", "r²SCAN+U+rVV10 can choose the wrong magnetic order, or give one to a crystal that really has none.", "Where Cu is beyond divalent, the gap and the moments can be false: r²SCAN with a U gave both to LaCuO₃, whose films are paramagnetic metals (Wang et al., arXiv:2504.07369, 2025)."], "structure": {"cell": {"a": 5.846, "c": 5.44}, "sites": [["Pb", "2c", 0.5, 0, 0], ["Cu", "1a", 0, 0, 0.3027], ["O", "4d", 0.2352, 0.2352, 0.241], ["H", "4d", 0.3007, 0.3007, 0.3893], ["Cl", "1a", 0, 0, 0.7629], ["Cl", "1b", 0.5, 0.5, 0.6934]], "relaxed_in": "r²SCAN+U+rVV10 (U = 3 eV on Cu)", "starting_structure": "a measured one from the Crystallography Open Database"}, "values": {"is_altermagnet": false, "largest_spin_moment_within_a_sphere_μB": 0.72}, "ground_state": {"method": "r²SCAN+U+rVV10", "program": "dft", "energy_above_hull_meV_per_atom": 0, "magnetic_order": "antiferromagnetic"}, "notes_on_the_results": {"notes": ["In the calculated order, spins are opposed in all of the Cu–Cu pairs at 5.44 Å and in all at 5.85 Å. The real crystal's pattern can be another.", "It isn't an altermagnet, since a translation takes one spin's atoms to the other's, which makes the two spins' bands the same at every k-point. None of the orders that were searched is one."]}}